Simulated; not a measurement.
{"formula": "K2TaI2Br4", "space_group": "P-1", "property": "band gap", "method": {"name": "HSE06, without phonons or spin–orbit coupling", "program": "dft", "known_error": "In our one test on a magnet of a 4d or 5d metal HSE06's gap was about 2 eV wider than the measured one, and in 44 magnetic insulators of 3d metals it missed by 0.7 eV on average."}, "notes": ["Whether the gap is direct is judged in the zone of the magnetic cell, which is twice as large as the crystal's primitive cell and folds its bands.", "Spin–orbit coupling, which is left out, may narrow this gap.", "In our tests on 207 iodides, it took 0.2 eV off the gap in the median, and up to 0.5.", "An atomic sphere holds only a third to three quarters of a 4d or 5d ion's spin.", "The remaining notes are on the crystal's structure and ground state.", "The magnetic orders were compared without spin–orbit coupling, which is strong on Ta, and can change which is lowest.", "r²SCAN+rVV10 can choose the wrong magnetic order, or give one to a crystal that really has none."], "structure": {"cell": {"a": 7.394, "b": 7.4, "c": 7.544, "alpha": 117.59, "beta": 117.07, "gamma": 93.32}, "sites": [["K", "2i", 0.2538, 0.7029, 0.496], ["Ta", "1a", 0, 0, 0], ["I", "2i", 0.2349, 0.1773, 0.4929], ["Br", "2i", 0.2079, 0.7311, 0.9441], ["Br", "2i", 0.2866, 0.2719, 0.0644]], "relaxed_in": "r²SCAN+rVV10", "starting_structure": "a calculated one from the Alexandria database"}, "values": {"band_gap_eV": 1.22, "gap_type": "indirect", "least_direct_gap_eV": 1.34, "band_gap_with_spin_orbit_eV": null, "sizes_of_the_largest_moments_within_atomic_spheres_μB": {"Ta": 0.6}}, "ground_state": {"method": "r²SCAN+rVV10", "program": "dft", "energy_above_hull_meV_per_atom": 24, "band_gap_eV": 0.4, "band_gap_with_spin_orbit_eV": 0.37, "magnetic_order": "antiferromagnetic", "kind_of_order_is_decided_in_this_method": false}, "notes_on_the_results": {"notes": ["HSE06 with spin–orbit coupling isn't set up here for magnets. The change that the coupling makes in r²SCAN+rVV10 would leave a gap of 1.19 eV, but what it does to this partly filled shell there needn't hold in HSE06.", "The remaining notes are on the crystal's structure and ground state.", "The crystal's relaxation began in space group C2/m with 9 atoms in the primitive cell, and didn't keep that symmetry."]}, "run_times": {"this_property": ["HSE06 single point with band energies (18 atoms, 18 k-points, bands at 8 k-points, spin-polarised): 62 s on 32 vCPUs (Intel Xeon)."]}}